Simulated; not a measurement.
{"material": "amorphous SiO₂/largely crystalline HfO₂ with an oxide layer of Pr, at 3.6×10¹⁴ cations/cm²", "family": "thinner and thicker dipole layers between amorphous silica and largely crystalline hafnia", "design": {"dopant": "Pr", "codopant": null, "share": 50, "cations": 4}, "added_cations_1e14_per_cm2": {"Pr": 3.63}, "method": "Learned potentials made this structure. NEP89 quenched the two films, and PET-MAD relaxed them, and then, with every mass set to 25 u, melted the middle of the stack at 5000 K, held it at 3200 K for 4.5 ps, cooled it to 1400 K in 9 ps and then to 100 K, and relaxed it. r²SCAN in our DFT code at 500 eV (PAW, Γ point, dipole correction) then relaxed it for up to 12 steps, towards 0.12 eV/Å. Atoms tagged 0 stayed where the potentials put them, and those tagged 2 moved as one body. The undoped stacks' and crystalline oxides' values were calculated beforehand in our DFT code, with the same PAW files. A threshold shift is the vacuum step of a blank, which is the same stack with a layer of HfO₂, less this stack's. The learned potential is poor for open 4f shells, so it melted La in place of Pr, and only the DFT relaxation tells the two apart. There Pr is trivalent, with its 4f electrons held in the core, so their levels are left out of the gap. The blank's layer has as many cations as this one. What HSE06 adds to the blank is taken from a blank with eight. No cell was tested for whether bonds still join the silica to the hafnia.", "check_against_measurements": "At this dose the method failed its check. With La, Al and Y, mean shifts from the blank were 0.165 V off, where predicting no shift gives 0.166, though the three came out in the measured order. From the stack with no layer, which wasn't the check's zero, they were 0.05 V off. The measured values were interpolated or scaled from other doses, and the other elements and quantities are unchecked at this one. No measured shift was compared for Pr.", "limits": "There is no silicon channel, gate metal or fixed charge, and the layer was put at the interface by hand. The potentials have no explicit long-range electrostatics. PET-MAD's energies favour large dipoles more than r²SCAN's do, so it probably exaggerates differences between layers. The slab's free faces can set its gap. The melt's height is fixed by an assumed volume for each oxide, which the added thickness mostly repeats.", "note": "This is one small glass. Its step scatters from glass to glass by 0.6 to 1.2 V, depending on the layer, so only the mean of many is a prediction. A state's shares are as our DFT code divides it among the atoms, and another division would give other shares.", "caution": "Some of these results are doubtful; see the notes after them.", "zero_of_the_shifts": "The blank only adds HfO₂ to HfO₂, which should shift nothing, yet its vacuum step lies 0.21 ± 0.05 V from that of the stack with no layer, for an unknown cause. So the zero of these shifts is unsure by about that much, and those from the blank were mostly more negative than the measured ones.", "threshold_shift_of_all_cells_V": {"mean": -0.309, "standard_error": 0.072, "cells": 127, "mean_from_the_stack_with_no_layer": -0.095}, "r2SCAN": {"vacuum_step_hafnia_less_silica_eV": -1.297, "slab_gap_eV": 3.958, "highest_filled_state_shares": {"O": 0.94, "Si": 0.01, "Hf": 0.05, "Pr": 0.0}, "lowest_empty_state_shares": {"O": 0.41, "Si": 0.0, "Hf": 0.56, "Pr": 0.03}, "threshold_shift_V": -0.074, "largest_force_left_eV_per_angstrom": 0.225, "dopants": {"Pr": {"effective_coordination_number": 5.29, "oxygen_bond_angstrom": 2.419, "share_of_its_oxygens_on_Si": 0.43, "share_of_its_oxygens_on_Hf": 0.9}}, "Si_O_Si_bridges": 41, "oxygens_on_one_Si": 14, "O_O_bonds": 0}, "structure_from_the_learned_potentials": {"cell_angstrom": [10.5, 10.5, 28.0], "elements": "O O O O O O O O O Si O O Si Si O Si Si Si O O O O O O O Si O O O O O Si O O O O O O O O O O Si Si Si O Si O O O Si O O O Si Si O O Si Si Si O Si O Si Si O O Si O Si Si O Hf O O O O O O O Hf Hf O O O Hf Hf O Hf O O O Hf Hf O Hf O O O Hf O O O O O O Hf O O O O Hf O O Hf O Hf Hf O O O O Hf O Hf O O O O O Hf O Hf Hf O Hf Hf O Hf O Hf O O O Pr O O Pr O Pr O Pr O", "tags": "1001000100101011101011011101100011011110001100100000001011101111101100002221211212211121211222111111121212112122211111221221121112222212212221221111111111", "positions_angstrom": [[4.365, 2.995, 8.964], [7.977, 2.748, 6.874], [0.426, 9.484, 7.457], [5.52, 7.827, 12.557], [2.584, 2.646, 5.747], [4.185, 0.449, 6.208], [9.515, 9.741, 5.27], [1.861, 5.836, 9.983], [2.039, 4.202, 7.773], [7.746, 1.691, 8.07], [5.66, 9.835, 10.923], [6.371, 1.012, 7.613], [3.112, 1.876, 9.181], [0.568, 9.525, 5.83], [6.219, 4.501, 13.59], [5.093, 4.437, 9.341], [1.356, 6.321, 11.423], [9.56, 9.828, 8.244], [3.94, 8.355, 10.258], [1.297, 8.131, 5.333], [8.583, 5.985, 10.2], [3.889, 0.533, 9.64], [8.597, 4.931, 5.633], [8.641, 8.995, 12.232], [7.628, 2.243, 9.58], [7.48, 0.511, 18.363], [0.085, 3.268, 6.245], [2.444, 9.179, 15.116], [8.675, 6.26, 12.761], [8.351, 9.051, 7.489], [9.152, 0.88, 8.074], [5.559, 10.349, 6.866], [4.114, 3.35, 12.824], [0.241, 5.173, 11.734], [2.138, 6.81, 7.508], [2.179, 2.336, 10.389], [9.671, 9.635, 9.861], [8.832, 1.052, 11.623], [2.403, 6.578, 12.704], [9.245, 4.48, 8.217], [2.243, 1.184, 7.899], [7.773, 6.522, 7.584], [9.145, 5.272, 11.553], [5.977, 8.063, 14.089], [9.147, 3.828, 6.708], [1.614, 5.299, 5.45], [5.589, 3.692, 12.275], [8.038, 7.598, 5.247], [1.598, 0.23, 5.497], [6.657, 4.666, 8.844], [1.607, 3.85, 6.255], [4.051, 5.562, 8.767], [10.165, 6.702, 6.613], [6.602, 9.758, 5.726], [7.916, 2.318, 11.158], [1.216, 6.734, 6.173], [3.342, 9.473, 12.541], [4.916, 7.119, 14.916], [4.697, 9.667, 9.577], [2.69, 1.112, 6.33], [8.866, 7.783, 13.316], [0.722, 7.798, 11.44], [9.579, 10.074, 11.424], [7.57, 7.88, 14.353], [4.578, 8.839, 11.708], [8.066, 5.465, 8.764], [6.461, 2.388, 11.872], [5.568, 9.51, 14.709], [8.619, 6.443, 6.211], [5.19, 9.317, 8.098], [2.451, 5.576, 8.521], [8.099, 9.102, 5.877], [5.473, 3.871, 20.936], [4.004, 7.372, 22.323], [2.708, 2.125, 22.698], [7.229, 0.472, 16.705], [5.15, 9.121, 22.748], [9.036, 0.942, 18.398], [2.403, 0.279, 17.941], [8.003, 3.873, 20.746], [9.753, 7.131, 17.285], [6.59, 5.621, 21.226], [1.339, 2.124, 21.223], [1.166, 2.22, 19.147], [2.916, 7.524, 17.422], [10.252, 8.129, 14.07], [1.34, 9.123, 21.221], [1.526, 8.642, 13.097], [10.401, 2.121, 22.75], [4.13, 0.434, 18.929], [4.312, 9.029, 19.32], [2.709, 9.126, 22.695], [2.707, 5.627, 22.697], [4.003, 0.371, 22.326], [2.349, 3.787, 18.371], [1.354, 5.082, 16.691], [5.659, 3.855, 18.184], [4.028, 2.554, 18.649], [4.008, 5.039, 18.04], [2.044, 2.634, 16.658], [5.547, 1.022, 15.432], [2.754, 7.373, 20.738], [0.268, 0.067, 16.592], [5.148, 5.621, 22.748], [0.489, 10.258, 12.272], [7.958, 5.624, 22.702], [7.122, 1.827, 14.462], [7.218, 3.744, 15.233], [0.223, 3.874, 20.936], [0.86, 8.934, 19.074], [0.224, 7.374, 20.935], [10.402, 9.123, 22.748], [9.254, 7.373, 22.328], [5.562, 2.944, 16.249], [1.721, 4.008, 13.889], [0.718, 3.613, 15.492], [6.142, 5.721, 19.18], [4.138, 8.578, 16.197], [4.002, 3.87, 22.326], [8.004, 0.373, 20.744], [4.551, 10.469, 16.916], [7.96, 2.125, 22.703], [8.005, 7.372, 20.744], [2.183, 0.653, 15.922], [9.204, 3.266, 15.391], [6.591, 2.123, 21.228], [7.081, 9.508, 18.918], [0.844, 1.564, 14.591], [6.482, 1.771, 18.928], [2.753, 0.373, 20.74], [5.475, 0.373, 20.936], [9.256, 0.372, 22.327], [0.225, 0.373, 20.932], [1.339, 5.624, 21.222], [4.395, 7.062, 18.924], [5.15, 2.122, 22.753], [6.591, 9.122, 21.226], [0.418, 0.37, 18.584], [5.477, 7.372, 20.935], [9.253, 3.872, 22.33], [7.959, 9.125, 22.701], [1.008, 7.104, 18.014], [2.751, 3.873, 20.742], [10.401, 5.623, 22.751], [8.612, 3.734, 11.61], [2.296, 1.871, 12.601], [1.432, 5.556, 19.16], [7.086, 4.797, 16.918], [9.138, 0.716, 15.128], [5.316, 4.62, 10.967], [7.729, 7.236, 18.096], [3.69, 1.256, 14.651], [3.6, 5.156, 14.228], [5.515, 7.663, 17.414]]}, "structure_after_r2SCAN": {"cell_angstrom": [10.5, 10.5, 28.0], "elements": "O O O O O O O O O Si O O Si Si O Si Si Si O O O O O O O Si O O O O O Si O O O O O O O O O O Si Si Si O Si O O O Si O O O Si Si O O Si Si Si O Si O Si Si O O Si O Si Si O Hf O O O O O O O Hf Hf O O O Hf Hf O Hf O O O Hf Hf O Hf O O O Hf O O O O O O Hf O O O O Hf O O Hf O Hf Hf O O O O Hf O Hf O O O O O Hf O Hf Hf O Hf Hf O Hf O Hf O O O Pr O O Pr O Pr O Pr O", "tags": "1001000100101011101011011101100011011110001100100000001011101111101100002221211212211121211222111111121212112122211111221221121112222212212221221111111111", "positions_angstrom": [[4.332, 3.0, 8.886], [7.977, 2.748, 6.874], [0.426, 9.484, 7.457], [4.858, 7.348, 12.275], [2.584, 2.646, 5.747], [4.185, 0.449, 6.208], [9.515, 9.741, 5.27], [1.834, 5.759, 9.984], [2.039, 4.202, 7.773], [7.746, 1.691, 8.07], [5.313, 9.538, 11.002], [6.371, 1.012, 7.613], [3.114, 1.881, 9.165], [0.568, 9.525, 5.83], [6.016, 4.089, 13.612], [5.079, 4.408, 9.331], [1.101, 5.997, 11.378], [9.56, 9.828, 8.244], [3.544, 8.367, 9.97], [1.297, 8.131, 5.333], [8.475, 5.861, 10.261], [3.976, 0.581, 9.602], [8.597, 4.931, 5.633], [8.288, 8.679, 12.006], [7.555, 2.193, 9.575], [6.962, -0.431, 18.147], [0.085, 3.268, 6.245], [2.015, 8.571, 14.984], [8.623, 5.93, 12.787], [8.351, 9.051, 7.489], [9.152, 0.88, 8.074], [5.559, 10.349, 6.866], [3.825, 3.081, 12.821], [0.072, 4.756, 11.504], [2.138, 6.81, 7.508], [2.145, 2.241, 10.368], [9.562, 9.503, 9.815], [8.495, 0.773, 11.618], [1.985, 6.223, 12.775], [9.245, 4.48, 8.217], [2.243, 1.184, 7.899], [7.773, 6.522, 7.584], [8.982, 4.975, 11.531], [5.412, 7.502, 13.787], [9.147, 3.828, 6.708], [1.614, 5.299, 5.45], [5.297, 3.452, 12.266], [8.038, 7.598, 5.247], [1.598, 0.23, 5.497], [6.657, 4.666, 8.844], [1.607, 3.85, 6.255], [4.051, 5.562, 8.767], [10.165, 6.702, 6.613], [6.602, 9.758, 5.726], [7.658, 2.109, 11.165], [1.216, 6.734, 6.173], [2.839, 9.167, 12.357], [4.47, 6.504, 14.674], [4.546, 9.609, 9.531], [2.69, 1.112, 6.33], [8.454, 7.498, 13.144], [0.331, 7.41, 11.444], [9.274, 9.828, 11.361], [7.025, 7.473, 13.953], [4.084, 8.55, 11.516], [8.066, 5.465, 8.764], [6.166, 2.154, 11.777], [4.971, 8.897, 14.484], [8.619, 6.443, 6.211], [5.19, 9.317, 8.098], [2.451, 5.576, 8.521], [8.099, 9.102, 5.877], [4.828, 2.886, 20.734], [3.358, 6.386, 22.121], [2.062, 1.139, 22.496], [6.833, -0.317, 16.482], [4.504, 8.136, 22.546], [8.524, -0.132, 18.341], [1.94, -0.562, 17.69], [7.357, 2.887, 20.544], [9.16, 6.272, 17.076], [5.944, 4.636, 21.024], [0.694, 1.139, 21.021], [0.623, 1.228, 18.972], [2.433, 6.641, 17.098], [9.684, 8.081, 14.04], [0.695, 8.138, 21.019], [1.11, 8.289, 13.067], [9.756, 1.136, 22.548], [3.636, -0.515, 18.755], [3.686, 8.059, 19.051], [2.063, 8.141, 22.493], [2.061, 4.642, 22.495], [3.358, -0.614, 22.124], [1.89, 2.761, 18.383], [0.848, 4.723, 15.932], [5.166, 2.932, 18.046], [3.53, 1.602, 18.606], [3.44, 4.067, 17.799], [1.436, 2.057, 16.527], [5.11, 0.303, 15.295], [2.108, 6.388, 20.536], [-0.232, -0.599, 16.375], [4.503, 4.635, 22.546], [0.157, 9.947, 12.209], [7.312, 4.639, 22.5], [6.635, 1.153, 14.308], [6.77, 3.029, 15.151], [-0.422, 2.888, 20.734], [0.36, 7.961, 18.83], [-0.421, 6.388, 20.733], [9.756, 8.138, 22.546], [8.609, 6.387, 22.126], [5.084, 2.193, 16.147], [1.238, 3.295, 13.59], [0.204, 2.947, 15.184], [5.512, 4.78, 19.008], [3.703, 7.858, 16.085], [3.357, 2.885, 22.124], [7.358, -0.612, 20.542], [4.224, 9.684, 16.82], [7.314, 1.139, 22.501], [7.359, 6.386, 20.542], [1.681, 0.04, 15.758], [8.738, 2.567, 15.182], [5.945, 1.138, 21.026], [6.45, 8.582, 18.656], [0.413, 0.932, 14.408], [5.959, 0.823, 18.741], [2.108, -0.612, 20.538], [4.83, -0.612, 20.734], [8.61, -0.614, 22.125], [-0.421, -0.612, 20.73], [0.693, 4.639, 21.02], [3.801, 6.093, 18.652], [4.504, 1.136, 22.551], [5.946, 8.137, 21.024], [-0.082, -0.631, 18.351], [4.832, 6.386, 20.733], [8.608, 2.887, 22.128], [7.313, 8.14, 22.499], [0.488, 6.076, 17.556], [2.105, 2.888, 20.54], [9.755, 4.638, 22.549], [8.373, 3.486, 11.677], [2.085, 1.406, 12.478], [0.827, 4.561, 18.823], [6.702, 3.92, 16.938], [8.707, 0.008, 14.826], [5.184, 4.444, 10.978], [7.167, 6.298, 18.021], [3.235, 0.684, 14.588], [2.904, 4.687, 14.339], [4.994, 6.707, 17.214]]}, "notes_on_the_results": {"known_limit": "Where our DFT code holds a lanthanide's 4f shell in the core, it uses pslibrary's PAW files with an added f projector. That projector was set by agreement with VASP, so a repeat in VASP isn't wholly independent. "}, "run_times": ["melt and quench of 2 cells with the learned potential PET-MAD, 64 runs (154 atoms): 2,975 to 7,373 s each on 4 vCPUs (AMD EPYC, Intel Xeon).", "r²SCAN relaxation in our DFT code, 128 runs (154 atoms): 126 to 710 s each on 16 vCPUs (AMD EPYC, Intel Xeon).", "HSE06 single point in our DFT code, 4 runs (154 atoms): 412 to 942 s each on 16 vCPUs (AMD EPYC, Intel Xeon)."]}